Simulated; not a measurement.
{"material": "amorphous SiO₂/largely crystalline HfO₂ with an oxide layer of 50% Dy and 50% P", "family": "dipole layers between amorphous silica and largely crystalline hafnia", "design": {"dopant": "Dy", "codopant": "P", "share": 50}, "added_cations_1e14_per_cm2": {"Dy": 3.63, "P": 3.63}, "method": "Learned potentials made this structure. NEP89 quenched the two films, and PET-MAD relaxed them, and then, with every mass set to 25 u, melted the middle of the stack at 5000 K, held it at 3200 K for 4.5 ps, cooled it to 1400 K in 9 ps and then to 100 K, and relaxed it. r²SCAN in our DFT code at 500 eV (PAW, Γ point, dipole correction) then relaxed it for up to 12 steps, towards 0.12 eV/Å. Atoms tagged 0 stayed where the potentials put them, and those tagged 2 moved as one body. The undoped stacks' and crystalline oxides' values were calculated beforehand in our DFT code, with the same PAW files. A threshold shift is the vacuum step of a blank, which is the same stack with a layer of HfO₂, less this stack's. The learned potential is poor for open 4f shells, so it melted Y in place of Dy, and only the DFT relaxation tells the two apart. There Dy is trivalent, with its 4f electrons held in the core, so their levels are left out of the gap. In trials with P alone, no chain of bonds joined the silica to the hafnia in 3 of 16 cells. The shift of such a cell is that of two separate faces with the oxide between them, and not of a bonded gate stack.", "check_against_measurements": "This method missed its check: for six elements, differences between mean shifts were 0.32 V off, where 0.25 was allowed and predicting no change gives 0.44. That supports a large change's direction, and not its size. The other quantities are unchecked. Measured with Dy alone, in other stacks: about −0.25 V from a 1 nm cap, of which an unknown share reached the interface (Van Elshocht et al., Journal of Vacuum Science and Technology B 27, 209, 2009). No measured shift was compared for P.", "limits": "There is no silicon channel, gate metal or fixed charge, and the layer was put at the interface by hand. The potentials have no explicit long-range electrostatics. PET-MAD's energies favour large dipoles more than r²SCAN's do, so it probably exaggerates differences between layers. The slab's free faces can set its gap. The melt's height is fixed by an assumed volume for each oxide, which the added thickness mostly repeats.", "note": "This is one small glass. Its step scatters from glass to glass by 0.6 to 1.2 V, depending on the layer, so only the mean of many is a prediction. A state's shares are as our DFT code divides it among the atoms, and another division would give other shares.", "caution": "Some of these results are doubtful; see the notes after them.", "zero_of_the_shifts": "The blank only adds HfO₂ to HfO₂, which should shift nothing, yet its vacuum step lies 0.26 ± 0.05 V from that of the stack with no layer, for an unknown cause. So the zero of these shifts is unsure by about that much, and those from the blank were mostly more negative than the measured ones. This layer's mean shift is negative from the blank and positive from the stack with no layer, so the calculation doesn't show which way it moves a threshold.", "threshold_shift_of_all_cells_V": {"mean": -0.204, "standard_error": 0.08, "cells": 128, "mean_from_the_stack_with_no_layer": 0.061}, "r2SCAN": {"vacuum_step_hafnia_less_silica_eV": -1.608, "slab_gap_eV": 4.002, "highest_filled_state_shares": {"O": 0.95, "Si": 0.01, "Hf": 0.02, "Dy": 0.0, "P": 0.01}, "lowest_empty_state_shares": {"O": 0.39, "Si": 0.0, "Hf": 0.61, "Dy": 0.0, "P": 0.0}, "threshold_shift_V": -0.169, "largest_force_left_eV_per_angstrom": 0.091, "dopants": {"Dy": {"effective_coordination_number": 6.35, "oxygen_bond_angstrom": 2.326, "share_of_its_oxygens_on_Si": 0.2, "share_of_its_oxygens_on_Hf": 0.5}, "P": {"effective_coordination_number": 3.94, "oxygen_bond_angstrom": 1.539, "share_of_its_oxygens_on_Si": 0.25, "share_of_its_oxygens_on_Hf": 0.38}}, "Si_O_Si_bridges": 44, "oxygens_on_one_Si": 8, "O_O_bonds": 0}, "structure_from_the_learned_potentials": {"cell_angstrom": [10.5, 10.5, 30.0], "elements": "O O Si O Si Si Si O O O O Si O O O O O O O Si O Si O Si O Si Si O O Si O Si O O O O O Si O O Si O Si Si O O Si O O O O Si Si O O O Si O Si O O O O O O O O Si O Si Si O O O O O Hf O O Hf Hf Hf O O Hf O O O O O Hf O O Hf Hf Hf Hf O O O O O Hf O Hf O O O Hf O O O O O O O Hf Hf Hf Hf Hf O Hf Hf O O O O O O Hf O O Hf O O O Hf O O Hf O O O Dy O O Dy O Dy O O O O Dy O P O P P P O O O O O O O", "tags": "101011100100100101101010100100100100001110111010000001001110011101100010112121111111211222211212121111211221211222221111112121111111211112211111111111111111111111111111", "positions_angstrom": [[3.481, 1.396, 9.943], [4.858, 1.587, 7.544], [4.865, 6.723, 9.448], [4.294, 5.002, 6.622], [9.448, 1.217, 10.99], [3.811, 1.86, 11.474], [3.392, 6.037, 14.487], [9.667, 4.363, 6.026], [8.791, 8.791, 8.169], [10.416, 4.281, 13.854], [9.619, 6.216, 7.69], [8.195, 3.984, 6.647], [3.963, 5.728, 10.339], [8.882, 0.385, 5.075], [7.023, 5.058, 6.291], [9.695, 2.637, 10.257], [2.601, 3.229, 5.81], [2.765, 1.099, 12.45], [7.068, 3.2, 10.331], [2.325, 1.642, 5.911], [1.731, 6.237, 14.149], [7.65, 1.052, 5.921], [0.175, 0.839, 11.943], [9.894, 7.629, 8.426], [1.303, 9.462, 13.42], [5.708, 5.776, 6.879], [1.197, 8.036, 6.15], [10.224, 6.534, 12.499], [0.794, 8.129, 7.748], [0.125, 5.529, 6.596], [5.603, 7.776, 10.488], [8.999, 10.402, 8.175], [2.305, 1.253, 7.514], [3.97, 5.924, 12.932], [0.942, 1.291, 5.168], [7.701, 0.554, 7.473], [5.988, 5.991, 8.466], [3.509, 1.893, 8.421], [5.391, 1.468, 11.677], [7.75, 6.761, 11.586], [3.384, 5.031, 11.699], [0.524, 9.231, 5.298], [6.643, 7.899, 11.703], [1.346, 0.501, 13.037], [8.066, 1.354, 11.847], [8.339, 3.732, 8.244], [0.774, 5.359, 13.101], [3.242, 3.494, 8.43], [4.696, 9.592, 6.987], [5.389, 7.23, 6.217], [7.774, 2.646, 5.868], [4.857, 0.524, 6.286], [4.173, 8.086, 6.894], [9.127, 5.028, 10.461], [3.883, 7.493, 8.388], [3.593, 0.827, 5.302], [8.543, 3.682, 9.822], [6.018, 8.103, 13.255], [9.286, 6.455, 11.155], [1.544, 5.079, 7.256], [6.196, 0.616, 5.387], [6.715, 3.483, 12.789], [3.798, 3.468, 11.66], [9.93, 7.436, 10.04], [0.556, 6.672, 5.529], [9.222, 0.209, 9.74], [1.756, 5.0, 11.844], [10.387, 0.167, 5.655], [2.803, 8.039, 6.034], [2.924, 4.26, 7.025], [6.774, 2.302, 11.647], [10.269, 0.291, 7.265], [5.026, 2.717, 21.606], [8.486, 1.001, 22.099], [6.091, 4.497, 23.101], [10.007, 6.566, 20.056], [1.816, 6.244, 24.078], [5.026, 6.265, 21.503], [1.101, 4.856, 18.865], [1.473, 6.119, 20.544], [5.8, 6.109, 19.23], [6.313, 2.376, 18.782], [7.116, 2.974, 17.075], [8.448, 7.964, 22.081], [9.502, 0.995, 23.856], [7.582, 2.825, 20.394], [9.971, 9.775, 20.01], [6.09, 0.997, 23.109], [8.288, 2.745, 24.203], [3.146, 7.995, 24.04], [6.979, 6.25, 22.483], [1.679, 0.672, 16.79], [1.271, 7.756, 16.536], [1.817, 9.741, 24.082], [4.109, 8.066, 22.319], [6.98, 2.746, 22.484], [1.648, 3.003, 20.298], [8.286, 6.239, 24.198], [7.42, 5.857, 20.485], [7.023, 7.76, 18.899], [9.095, 4.966, 18.146], [4.506, 7.665, 19.036], [9.503, 4.495, 23.843], [10.047, 10.192, 15.69], [5.306, 4.142, 16.511], [3.142, 0.993, 24.029], [0.065, 2.737, 23.14], [4.584, 2.336, 17.33], [6.98, 9.747, 22.486], [8.464, 4.452, 22.165], [2.978, 4.621, 20.507], [8.285, 9.741, 24.209], [0.064, 6.243, 23.142], [0.064, 9.741, 23.151], [6.089, 7.997, 23.11], [0.777, 4.49, 24.916], [4.118, 4.422, 22.194], [3.946, 0.926, 22.082], [5.741, 9.381, 18.704], [9.132, 4.478, 20.114], [3.312, 1.06, 18.108], [5.158, 0.747, 19.222], [9.502, 7.995, 23.852], [10.496, 6.578, 17.735], [3.144, 4.497, 24.028], [2.558, 6.561, 22.188], [2.554, 2.715, 22.202], [2.689, 9.685, 22.255], [2.764, 1.27, 20.114], [1.794, 7.268, 18.938], [3.101, 7.714, 17.358], [5.032, 9.715, 21.564], [0.776, 0.995, 24.925], [8.943, 0.917, 20.069], [7.338, 9.776, 20.444], [8.162, 2.524, 14.589], [10.211, 2.491, 19.845], [1.816, 2.742, 24.076], [0.775, 7.99, 24.923], [9.263, 8.072, 17.954], [8.764, 8.225, 19.95], [5.481, 4.182, 18.924], [2.218, 2.949, 18.173], [6.039, 5.989, 17.186], [7.843, 0.874, 16.172], [6.803, 10.47, 14.241], [1.085, 4.626, 16.5], [9.377, 4.135, 15.796], [6.624, 9.491, 16.948], [0.175, 8.119, 14.668], [7.02, 4.697, 14.999], [3.761, 7.253, 15.496], [1.025, 1.348, 14.454], [3.904, 4.673, 15.165], [7.573, 7.469, 16.58], [5.656, 2.645, 14.929], [6.87, 3.312, 14.322], [7.561, 9.273, 12.046], [2.015, 4.403, 17.669], [7.181, 9.182, 13.607], [0.484, 0.916, 15.871], [3.288, 5.241, 17.612], [3.795, 9.617, 17.661], [0.436, 4.479, 21.191], [10.042, 2.005, 16.417], [9.491, 6.441, 15.912], [8.237, 8.423, 14.434], [7.86, 0.938, 18.425]]}, "structure_after_r2SCAN": {"cell_angstrom": [10.5, 10.5, 30.0], "elements": "O O Si O Si Si Si O O O O Si O O O O O O O Si O Si O Si O Si Si O O Si O Si O O O O O Si O O Si O Si Si O O Si O O O O Si Si O O O Si O Si O O O O O O O O Si O Si Si O O O O O Hf O O Hf Hf Hf O O Hf O O O O O Hf O O Hf Hf Hf Hf O O O O O Hf O Hf O O O Hf O O O O O O O Hf Hf Hf Hf Hf O Hf Hf O O O O O O Hf O O Hf O O O Hf O O Hf O O O Dy O O Dy O Dy O O O O Dy O P O P P P O O O O O O O", "tags": "101011100100100101101010100100100100001110111010000001001110011101100010112121111111211222211212121111211221211222221111112121111111211112211111111111111111111111111111", "positions_angstrom": [[3.512, 1.368, 9.928], [4.858, 1.587, 7.544], [4.85, 6.698, 9.428], [4.294, 5.002, 6.622], [9.525, 1.195, 10.959], [3.879, 1.812, 11.453], [3.38, 5.971, 14.364], [9.667, 4.363, 6.026], [8.791, 8.791, 8.169], [10.412, 4.186, 13.713], [9.619, 6.216, 7.69], [8.195, 3.984, 6.647], [3.954, 5.657, 10.257], [8.882, 0.385, 5.075], [7.023, 5.058, 6.291], [9.762, 2.606, 10.21], [2.601, 3.229, 5.81], [2.858, 1.03, 12.43], [7.122, 3.111, 10.266], [2.325, 1.642, 5.911], [1.728, 6.158, 14.044], [7.65, 1.052, 5.921], [0.273, 0.809, 11.872], [9.894, 7.629, 8.426], [1.36, 9.385, 13.308], [5.708, 5.776, 6.879], [1.197, 8.036, 6.15], [10.235, 6.488, 12.45], [0.794, 8.129, 7.748], [0.125, 5.529, 6.596], [5.571, 7.74, 10.477], [8.999, 10.402, 8.175], [2.305, 1.253, 7.514], [3.975, 5.894, 12.822], [0.942, 1.291, 5.168], [7.701, 0.554, 7.473], [5.988, 5.991, 8.466], [3.509, 1.893, 8.421], [5.458, 1.408, 11.634], [7.744, 6.703, 11.524], [3.391, 4.967, 11.615], [0.524, 9.231, 5.298], [6.637, 7.839, 11.657], [1.429, 0.428, 12.962], [8.145, 1.316, 11.821], [8.339, 3.732, 8.244], [0.778, 5.278, 12.997], [3.242, 3.494, 8.43], [4.696, 9.592, 6.987], [5.389, 7.23, 6.217], [7.774, 2.646, 5.868], [4.857, 0.524, 6.286], [4.173, 8.086, 6.894], [9.168, 4.98, 10.447], [3.883, 7.493, 8.388], [3.593, 0.827, 5.302], [8.593, 3.638, 9.801], [6.045, 8.045, 13.216], [9.286, 6.417, 11.116], [1.544, 5.079, 7.256], [6.196, 0.616, 5.387], [6.786, 3.467, 12.677], [3.85, 3.418, 11.637], [9.937, 7.424, 10.033], [0.556, 6.672, 5.529], [9.264, 0.18, 9.732], [1.763, 4.928, 11.742], [10.387, 0.167, 5.655], [2.803, 8.039, 6.034], [2.924, 4.26, 7.025], [6.84, 2.237, 11.589], [10.269, 0.291, 7.265], [5.007, 2.602, 21.402], [8.467, 0.879, 21.897], [6.071, 4.382, 22.893], [9.982, 6.455, 19.867], [1.796, 6.128, 23.87], [5.011, 6.152, 21.297], [1.083, 4.76, 18.677], [1.452, 6.007, 20.362], [5.774, 6.016, 19.052], [6.289, 2.266, 18.592], [7.101, 2.85, 16.9], [8.431, 7.844, 21.874], [9.481, 0.88, 23.648], [7.563, 2.703, 20.205], [9.957, 9.67, 19.836], [6.069, 0.882, 22.9], [8.267, 2.629, 23.994], [3.126, 7.88, 23.831], [6.959, 6.134, 22.275], [1.653, 0.534, 16.702], [1.27, 7.681, 16.375], [1.796, 9.626, 23.874], [4.094, 7.954, 22.113], [6.96, 2.631, 22.275], [1.622, 2.894, 20.108], [8.265, 6.124, 23.99], [7.4, 5.735, 20.289], [7.01, 7.645, 18.701], [9.085, 4.868, 17.946], [4.488, 7.583, 18.879], [9.483, 4.38, 23.635], [10.052, 10.117, 15.532], [5.282, 4.062, 16.356], [3.122, 0.878, 23.821], [0.045, 2.622, 22.932], [4.57, 2.244, 17.167], [6.96, 9.632, 22.278], [8.448, 4.338, 21.96], [2.958, 4.505, 20.313], [8.265, 9.626, 24.001], [0.044, 6.127, 22.934], [0.043, 9.626, 22.943], [6.069, 7.882, 22.902], [0.756, 4.375, 24.708], [4.096, 4.304, 21.992], [3.919, 0.812, 21.868], [5.748, 9.284, 18.499], [9.115, 4.367, 19.911], [3.314, 0.954, 17.943], [5.143, 0.638, 19.057], [9.482, 7.88, 23.644], [10.5, 6.501, 17.555], [3.124, 4.382, 23.82], [2.553, 6.429, 21.996], [2.534, 2.606, 22.006], [2.656, 9.567, 22.051], [2.747, 1.157, 19.936], [1.785, 7.173, 18.777], [3.094, 7.644, 17.206], [5.01, 9.604, 21.371], [0.756, 0.88, 24.717], [8.929, 0.809, 19.872], [7.319, 9.657, 20.245], [8.16, 2.454, 14.474], [10.19, 2.374, 19.649], [1.795, 2.627, 23.868], [0.755, 7.874, 24.715], [9.257, 7.979, 17.764], [8.752, 8.119, 19.748], [5.485, 4.087, 18.737], [2.211, 2.85, 17.996], [5.985, 5.917, 17.011], [7.886, 0.773, 16.017], [6.817, 10.429, 14.13], [1.098, 4.51, 16.314], [9.386, 4.046, 15.656], [6.642, 9.375, 16.756], [0.177, 8.045, 14.514], [7.066, 4.651, 14.894], [3.769, 7.184, 15.359], [1.098, 1.27, 14.376], [3.872, 4.594, 15.022], [7.571, 7.34, 16.394], [5.638, 2.638, 14.743], [6.894, 3.278, 14.208], [7.55, 9.223, 11.952], [2.008, 4.302, 17.494], [7.198, 9.139, 13.514], [0.495, 0.825, 15.753], [3.274, 5.147, 17.462], [3.818, 9.53, 17.464], [0.412, 4.366, 20.993], [10.057, 1.918, 16.286], [9.509, 6.35, 15.735], [8.277, 8.393, 14.316], [7.827, 0.808, 18.25]]}, "notes_on_the_results": {"known_limit": "Where our DFT code holds a lanthanide's 4f shell in the core, it uses pslibrary's PAW files with an added f projector. That projector was set by agreement with VASP, so a repeat in VASP isn't wholly independent. "}, "run_times": ["melt and quench of 2 cells with the learned potential PET-MAD, 64 runs (168 atoms): 2,572 to 6,268 s each on 4 vCPUs (AMD EPYC, Intel Xeon).", "r²SCAN relaxation in our DFT code, 128 runs (168 atoms): 143 to 1,090 s each on 16 vCPUs (AMD EPYC, Intel Xeon).", "HSE06 single point in our DFT code, 4 runs (168 atoms): 658 to 1,428 s each on 16 vCPUs (AMD EPYC, Intel Xeon)."]}